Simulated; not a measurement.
{"formula": "BaAg2ZrS4", "space_group": "I222", "property": "large polarons", "method": {"name": "r²SCAN+rVV10, by Fröhlich's model and Feynman's solution of it, from the band masses, the Born charges and the vibrations at Γ, with the response to a field in r²SCAN", "program": "dft", "known_error": "In our tests on six simple semiconductors and halides, the electrons' coupling lay within 20% of the value that follows from measurements in five (listed by Devreese, arXiv:cond-mat/0004497) and was half of it in CuCl (whose measured phonon we took from memory), and holes, edges of d or f bands and compounds of Pb, Bi or Po weren't tested."}, "notes": ["Masses are in electron masses, at the polar phonons' energy from each band edge, and α is the Fröhlich coupling. The model leaves out short-range forces, which can trap a carrier whatever its α.", "Here k is in the reciprocal vectors of the cell that is given.", "The remaining notes are on the crystal's structure and ground state.", "r²SCAN+rVV10 puts Cu's and Ag's filled d levels too high, so such a compound's gap is typically 0.6 to 1.1 eV too narrow, and can close."], "caution": "Some of these results are doubtful; see the notes after them.", "structure": {"cell": {"a": 6.613, "b": 7.245, "c": 8.259}, "sites": [["Ag", "4i", 0, 0, 0.3257], ["Ba", "2b", 0.5, 0, 0], ["Zr", "2d", 0, 0.5, 0], ["S", "8k", 0.1997, 0.3009, 0.1729]], "relaxed_in": "r²SCAN+rVV10", "starting_structure": "a calculated one from the Alexandria database"}, "values": {"electron_frohlich_coupling": 1.64, "electron_polaron_binding_meV": 39, "electron_polaron_mass_m_e": 0.96, "hole_frohlich_coupling": 1.24, "hole_polaron_binding_meV": 29, "hole_polaron_mass_m_e": 0.51, "mean_longitudinal_polar_phonon_meV": 23}, "ground_state": {"method": "r²SCAN+rVV10", "program": "dft", "energy_above_hull_meV_per_atom": 71, "magnetic_order": "none"}, "notes_on_the_results": {"notes": ["ε∞ is 6.52 and ε₀ is 12.7, and 1/ε∞ − 1/ε₀, as a mean over directions, is 0.0744. The longitudinal polar modes that screen most lie between 9 and 48 meV. One mean stands for them only roughly.", "Electrons, at a point near k = (0.67, 0, 0): the conductivity mass is 0.70, and α uses ⟨√m⟩² = 0.72. Summed over the polar modes, α is 1.64, and with a mean phonon of 23 meV the length √(ħ/2mω) is 15.1 Å. The polaron is bound by 38.7 meV, and its mass is 0.96.", "Holes, at the zone-boundary point k = (0, 0, 1): the conductivity mass is 0.41, and α uses ⟨√m⟩² = 0.42. Summed over the polar modes, α is 1.24, and with a mean phonon of 23 meV the length √(ħ/2mω) is 19.9 Å. The polaron is bound by 29.0 meV, and its mass is 0.51.", "With so narrow a calculated gap, ε∞ and a light band's mass can be far off, and the polarons' values with them."]}, "run_times": {"this_property": ["r²SCAN+rVV10 finite-difference Γ-point phonons with their ground state (8 atoms, 5×5×5 k-mesh): 35 s on 16 vCPUs (AMD EPYC).", "r²SCAN DFPT permittivity and Born charges with their ground state (8 atoms, 5×5×5 k-mesh, further k-points of its own for the field's response): 27 s on 16 vCPUs (AMD EPYC).", "r²SCAN+rVV10 single point with band energies (8 atoms, 4×4×4 k-mesh, bands at 98 k-points): 8 s on 16 vCPUs (AMD EPYC).", "r²SCAN+rVV10 single point with band energies, 2 runs (8 atoms, 4×4×4 k-mesh): 13 s (bands at 4 k-points) and 31 s (bands at 56 k-points) on 4 vCPUs (Intel Xeon).", "Together these used 22 vCPU-minutes."]}}